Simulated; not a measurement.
{"formula": "KLiNp2Cl8", "space_group": "P-1", "property": "refractive index and optical absorption", "method": {"name": "r²SCAN+rVV10 by independent particles, moved to HSE06's gap, without excitons, local fields, phonons or spin–orbit coupling", "program": "dft", "known_error": "We have no test on magnets, and in our tests on 54 other crystals with direct gaps over 1.2 eV, it missed the refractive index measured below the gap by 3% on average."}, "notes": ["In a magnet one shift for all transitions is crude, and those within an ion's own shell, which colour many such crystals, are missing. With Np, spin–orbit coupling could lower the edge by anything from almost nothing to about 1.2 eV, and no value from this spectrum is corrected for that. If p, d or f levels of Np form a band edge, spin–orbit coupling mixes them, which can brighten a weak or forbidden transition, though not one that parity forbids, and can shrink the spread between polarisations. r²SCAN+rVV10 misplaces the f levels of Np, so the transitions from or to them are unreliable.", "Spin–orbit coupling, which is left out, splits a partly filled f shell, and may change the gap and this spectrum markedly.", "The onsets share the error of HSE06's gap. We have no test on such magnets, and in our tests on four magnetic dioxides of actinides HSE06 missed the measured gap by 0.3 eV on average.", "The remaining notes are on the crystal's structure and ground state.", "A partly filled 5f shell has several states in r²SCAN, and a calculation can end in one that is up to 0.1 eV per atom above the lowest, with another gap and another ranking of the magnetic orders.", "The ground state's moments on neptunium are the spins alone, without the orbital moments that spin–orbit coupling brings. The real moments on neptunium, and their order, may be quite different, or they may vanish.", "r²SCAN puts the filled 5f levels of neptunium too high and the empty ones too low, so the real gap may be much wider than r²SCAN's, as it was by 1.5 to 2 eV in our tests of three dioxides.", "With spin–orbit coupling a gap in r²SCAN+rVV10 is usually too narrow, so it needn't be nearer the real one than the gap without.", "r²SCAN+rVV10 can choose the wrong magnetic order, or give one to a crystal that really has none."], "caution": "The crystal's structure or ground state is in some doubt; see the notes after the results.", "values": {"refractive_index_at_long_wavelengths": 1.73, "electronic_permittivity": 2.99, "refractive_index_at_589_nm": 1.77, "refractive_index_at_589_nm_by_polarisation": {"at 36° from a": 1.7, "at 43° from b": 1.76, "at 18° from c": 1.83}, "birefringence_at_long_wavelengths": 0.11, "birefringence_at_589_nm": 0.137, "abbe_number": 26, "onset_of_direct_absorption_at_1_per_μm_eV": 3.41, "onset_above_band_gap_eV": 0.07, "onset_of_direct_absorption_at_10_per_μm_eV": 3.87, "direct_absorption_at_589_nm_per_μm": 0, "efficiency_of_an_ideal_solar_cell_0.5_μm_thick_by_direct_absorption_percent": 1.6}, "structure": {"cell": {"a": 6.294, "b": 6.475, "c": 8.534, "alpha": 90.37, "beta": 91.52, "gamma": 93.42}, "sites": [["K", "1a", 0, 0, 0], ["Li", "1b", 0, 0, 0.5], ["Np", "2i", 0.5012, 0.4985, 0.2594], ["Cl", "2i", 0.2356, 0.1602, 0.2919], ["Cl", "2i", 0.2469, 0.1507, 0.7208], ["Cl", "2i", 0.2616, 0.657, 0.4956], ["Cl", "2i", 0.2709, 0.629, 0.997]], "relaxed_in": "r²SCAN+rVV10", "starting_structure": "a calculated one from the Alexandria database"}, "ground_state": {"method": "r²SCAN+rVV10", "program": "dft", "energy_above_hull_meV_per_atom": 117, "magnetic_order": "ferromagnetic", "kind_of_order_is_decided_in_this_method": false}, "notes_on_the_results": {"notes": ["Every transition is moved up by 1.60 eV, which makes the least direct gap 3.34 eV, as in HSE06. That is also its band gap.", "The transition across r²SCAN+rVV10's least direct gap, at Γ, is forbidden or nearly so: its Kane energy 2|p|²/m is under 0.01 eV. No transition at that point up to 3.0 eV higher has a mean Kane energy of 1 eV.", "Some polarisation reaches 1 per μm at 3.40 eV, and at 3.70 eV all of them do, a spread of 0.30 eV. The first polarisation lies at 11° from c and the last at 28° from a, 88° apart.", "Up to 10 eV, the mean ε₂, smoothed by 0.1 eV, has peaks of 0.79 at 3.9 eV, 0.86 at 5.0 eV and 3.2 at 8.3 eV.", "The remaining notes are on the crystal's structure and ground state.", "The magnetic order is undecided, since the lowest states are too close to rank with confidence."]}, "run_times": {"this_property": ["HSE06 single point with band energies, 2 runs (12 atoms, 24 k-points, bands at 5 k-points, spin-polarised): 5.7 to 8.2 min each on 16 vCPUs (Intel Xeon).", "PBEsol+U single point, with its SCF unconverged (12 atoms, 8 k-points, spin-polarised): 20 s on 4 vCPUs (AMD EPYC).", "PBEsol+U single point, 2 runs (12 atoms, 8 k-points, spin-polarised): 5 to 54 s each on 4 vCPUs (AMD EPYC).", "PBEsol+U search for the lowest filling of the orbitals (12 atoms, 8 k-points, spin-polarised, light settings): 52 s on 4 vCPUs (AMD EPYC).", "r²SCAN+rVV10 single point with independent-particle optics, 2 runs (12 atoms, 120 k-points, spin-polarised): 4.1 min (1 k-point for the optics, 47 empty bands) and 9.1 min (86 empty bands, k·p interpolation between the k-points) on 16 vCPUs (AMD EPYC).", "Together these used 7.3 vCPU-hours."]}}